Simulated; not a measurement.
{"formula": "Ho2Ru2O7", "space_group": "Fd-3m", "property": "effective masses", "method": {"name": "r²SCAN without spin–orbit coupling or phonons, as the bare bands' conductivity masses, averaged over each edge's carriers at 300 K", "program": "Our DFT code and BoltzTraP2 26.3.1", "known_error": "We have no test on magnets, whose masses depend strongly on the functional."}, "notes": ["The distance to the next band is the least at one k-point, among the states within 0.1 eV of the edge.", "The masses are averaged over magnetic domains.", "Real 4f levels, which are left out, can lie within the gap, and then take the place of a band edge.", "The moments are held in their order, which a real crystal may have lost at 300 K. Another order, even of nearly the same energy, can halve or double a heavy mass.", "The remaining notes are on the crystal's structure and ground state.", "Ho is calculated as trivalent, with its 4f electrons held in the core, so their moment and levels are left out. Its PAW file is pslibrary's, regenerated with an added f projector that was set by agreement with VASP.", "r²SCAN can choose the wrong magnetic order, or give one to a crystal that really has none."], "caution": "Some of these results are doubtful; see the notes after them.", "structure": {"origin_choice": 2, "cell": {"a": 10.108}, "sites": [["Ho", "16c", 0, 0, 0], ["Ru", "16d", 0.5, 0.5, 0.5], ["O", "8a", 0.125, 0.125, 0.125], ["O", "48f", 0.4125, 0.125, 0.125]], "relaxed_in": "r²SCAN", "starting_structure": "a measured one from the Crystallography Open Database"}, "values": {"electron_mass_mₑ": 1.3, "electron_density_of_states_mass_mₑ": 1.2, "effective_density_of_conduction_states_at_300_K_per_cm3": 3.2e+19, "distance_to_the_next_conduction_band_of_its_spin_eV": 0.27, "hole_mass_mₑ": 2.0, "hole_density_of_states_mass_mₑ": 1.9, "effective_density_of_valence_states_at_300_K_per_cm3": 6.6e+19, "distance_to_the_next_valence_band_of_its_spin_eV": 0.0}, "ground_state": {"method": "r²SCAN", "program": "our DFT code", "energy_above_hull_meV_per_atom": 0, "magnetic_order_without_4f_moments": "antiferromagnetic", "kind_of_order_is_decided_in_this_method": false}, "notes_on_the_results": {"notes": ["The gap of these bands, 0.12 eV, is well under HSE06's, 1.57, but HSE06 can overstate the gaps of such compounds, so either may be the nearer.", "The real crystal may be a metal, without these band edges.", "The magnetic cell is twice as large as the crystal's primitive cell. That folds the bands, so the next band can be the same one, brought from another wavevector.", "The remaining notes are on the crystal's structure and ground state.", "The magnetic order is undecided, since the states that were compared may fill their orbitals differently.", "In its magnetic order, a distortion shifts atoms by up to 0.02 Å, which is averaged out in the structure that is given.", "Without a U, the gap in r²SCAN of a compound with moments on an open d shell can be several times too narrow.", "The ground state leaves out spin–orbit coupling, which is strong on Ru, and can change or remove the moments, and with them the order and any gap."]}, "run_times": {"this_property": ["Our DFT code, r²SCAN single point with band energies, 5 runs (44 atoms, 72 k-points, spin-polarised): from 40 s (bands at 18 k-points) to 7.0 min (bands at 320 k-points) on 16 vCPUs (AMD EPYC), summing to 20 min.", "BoltzTraP2, band interpolation and Boltzmann transport (44 atoms, 14 bands, 168 irreducible k-points): 4 s on 4 vCPUs (AMD EPYC).", "Together these used 5.4 vCPU-hours."]}}